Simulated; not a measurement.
{"formula": "Li3MnO2F2", "space_group": "Cmmm", "property": "magnetic ordering temperature, exchange couplings and magnons", "method": {"name": "r²SCAN linear response, with a classical Monte Carlo", "program": "The DFT code and UppASD 6.0.2"}, "notes": ["The spins are turned slightly, with all the electrons free to relax, and the energy is mapped on E = −Σ J e·e over pairs of unit vectors, so a positive J favours parallel spins.", "The magnons are from linear spin-wave theory without anisotropy.", "The response leaves out the U with which the crystal was relaxed.", "The Curie–Weiss temperature is much rougher than an ordering temperature, and can have the wrong sign where couplings compete.", "A coupling's neighbours are the number of such pairs that an atom of its first site has, on average.", "With the same couplings, quantum spins S would have mean-field and Curie–Weiss temperatures (S + 1)/S times as large as these classical ones.", "The remaining notes are on the crystal's structure and ground state.", "In our tests on oxides, the gap in r²SCAN with a U missed measured ones by 0.5 eV on average, and was about as often too wide as too narrow.", "r²SCAN+U can choose the wrong magnetic order, or give one to a crystal that really has none."], "caution": "Some of these results are doubtful; see the notes after them.", "structure": {"cell": {"a": 5.701, "b": 8.71, "c": 2.805}, "sites": [["Li", "2a", 0, 0, 0], ["Li", "4f", 0.25, 0.25, 0.5], ["Mn", "2b", 0.5, 0, 0], ["O", "4h", 0.272, 0, 0.5], ["F", "4i", 0, 0.2394, 0]], "relaxed_in": "r²SCAN+U (U = 1.7 eV on Mn)", "starting_structure": "a calculated one from the Materials Project"}, "values": {"neel_temperature_K": null, "mean_field_temperature_K": 235, "curie_weiss_temperature_K": -246, "model_keeps_the_order": true, "magnon_bandwidth_meV": 30, "fastest_magnon_speed_km_per_s": 13, "slowest_magnon_speed_km_per_s": 0.28, "mean_spins_with_what_they_induce_μB": {"Mn": 3.96}, "chief_couplings": [{"pair": "Mn–Mn", "distance_Å": 2.8, "neighbours": 2, "spins": "opposed", "J_meV": -30.5}, {"pair": "Mn–Mn", "distance_Å": 5.2, "neighbours": 4, "spins": "half opposed", "J_meV": -0.09}, {"pair": "Mn–Mn", "distance_Å": 5.61, "neighbours": 2, "spins": "parallel", "J_meV": -0.6}, {"pair": "Mn–Mn", "distance_Å": 5.7, "neighbours": 2, "spins": "opposed", "J_meV": -0.39}]}, "ground_state": {"method": "r²SCAN+U", "program": "dft", "energy_above_hull_meV_per_atom": 34, "magnetic_order": "antiferromagnetic"}, "notes_on_the_results": {"notes": ["In this calculation it is an insulator.", "All of one atom's couplings add up to: Mn +60.7 meV. In such a sum each counts as positive where it favours this order. The model fades them out between 7 and 14 Å, and each sum is of the faded ones, though the chief couplings are given whole. In the model, parallel spins lie 62 meV per spin above this order, with the structure held.", "In the model this order is stable against every small turn, so no spiral, canting or other order lies lower.", "In a classical Monte Carlo (UppASD) it orders at 29 K, against 235 K in mean field. Its couplings of over a twentieth of the strongest join the spins only into chains. The Monte Carlo's figure then rests on what little holds the order together, and on the shape of the sample that was simulated, so it isn't given as a value. Whether and where the real crystal orders would also depend on quantum fluctuations and on the anisotropy, which is left out.", "The response is on a k-mesh of 135 points, with a smearing of 0.05 eV.", "For Cr, Mn, Fe and Ni, r²SCAN's couplings are usually too strong (judging by Alaei et al., arXiv:2504.15764). Classical spins order too low, which partly hides that in the temperature.", "The remaining notes are on the crystal's structure and ground state.", "Learned potentials relaxed some other structures of this formula and put them higher, and DFT didn't calculate them, so one may still be lower."]}, "run_times": {"this_property": ["r²SCAN single point (16 atoms, 120 k-points, spin-polarised, light settings): 24 s on 4 vCPUs (Intel Xeon).", "r²SCAN single point with exchange couplings (16 atoms, 135 k-points, spin-polarised): 4.2 min on 4 vCPUs (Intel Xeon).", "UppASD, classical Heisenberg Monte Carlo temperature scan with the model's ground state and spin waves (2 spins and 154 couplings per cell, supercells of some thousands of spins): 2.1 min on 2 vCPUs (AMD EPYC).", "Together these used 23 vCPU-minutes."]}}